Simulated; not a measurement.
{"formula": "Cs2TlAg2Br7", "space_group": "I4/mmm", "property": "plasma frequency and Fermi velocity", "method": {"name": "r²SCAN+rVV10", "program": "The DFT code and BoltzTraP2 26.3.1", "known_error": "In our tests on 28 metals, its plasma frequencies missed the measured ones by 13% in the median and were mostly too high, most of all in the magnets Fe and FeSn, at 1.7 and 2.6 times the measured."}, "notes": ["BoltzTraP2 interpolated the bands from 157 irreducible k-points. The sums over the Fermi surface are at 300 K, without spin–orbit coupling. The plasma frequency is Drude's, unscreened. All electrons are taken to have one mean free path λ, which isn't calculated. Correlations that make electrons heavier are left out."], "caution": "The crystal's structure or ground state is in some doubt; see the notes after the results.", "values": {"plasma_frequency_eV": 2.33, "rms_fermi_velocity_1e5_m_per_s": 6.18, "resistivity_times_mean_free_path_1e-16_ohm_m2": 56.4, "lowest_plasma_frequency_eV": 0.23, "highest_plasma_frequency_eV": 2.85, "resistivity_times_mean_free_path_along_best_axis_1e-16_ohm_m2": 37.7, "resistivity_times_mean_free_path_along_worst_axis_1e-16_ohm_m2": null}, "structure": {"cell": {"a": 5.347, "c": 27.704}, "sites": [["Cs", "4e", 0, 0, 0.1786], ["Tl", "2a", 0, 0, 0], ["Ag", "4e", 0, 0, 0.4048], ["Br", "2b", 0, 0, 0.5], ["Br", "4e", 0, 0, 0.3079], ["Br", "8g", 0, 0.5, 0.0875]], "relaxed_in": "r²SCAN+rVV10", "starting_structure": "a calculated one from the Alexandria database"}, "ground_state": {"method": "r²SCAN+rVV10", "program": "dft", "energy_above_hull_meV_per_atom": 40, "magnetic_order": "none"}, "notes_on_the_results": {"notes": ["The plasma frequency is 2.85 eV in the ab plane and 0.23 along c, with a root mean square of 2.33. On their own k-mesh, these sums have 0.18 states per eV and atom at the Fermi level.", "The resistivity times λ is 37.7 × 10⁻¹⁶ Ω m² in the ab plane and 5200 along c, with a harmonic mean of 56.4. A product of over 999 isn't given as a value, since it is only rough, and the k-mesh's noise can make it far too low.", "The remaining notes are on the crystal's structure and ground state.", "In our runs, under 1% of the halogen-rich crystals that began from a measured structure were metals without moments. So the real crystal may distort, split its valences or take moments, and have a gap, though HSE06 seldom opened one in such a metal's own structure."]}, "run_times": {"this_property": ["r²SCAN+rVV10 single point with band energies, 5 runs (12 atoms, 128 k-points): from 10 s (bands at 30 k-points) to 60 s (bands at 320 k-points) on 16 vCPUs, summing to 1.9 min.", "BoltzTraP2, band interpolation and Boltzmann transport, 3 runs (12 atoms, 3 bands): from 3 s (30 irreducible k-points) to 4 s (157 irreducible k-points) on 4 vCPUs (Intel Xeon), summing to 10 s.", "Together these used 31 vCPU-minutes."]}}